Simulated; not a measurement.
{"formula": "AuAsO3", "space_group": "C2/m", "property": "Mössbauer parameters", "of": {"nucleus": "197Au"}, "method": {"name": "r²SCAN", "program": "dft", "known_error": "Those of linear gold(I) were 11 to 38% too small, and those of square-planar gold(III) up to 1.9 mm/s off, most of all where the measured one is near zero."}, "notes": ["Spin–orbit coupling is left out, which can move the gradients at and beside Au. In our tests it moved some heavy elements' by next to nothing, and Bi's in Bi₂Se₃ by over half."], "caution": "The crystal's structure or ground state is in some doubt; see the notes after the results.", "values": {"sites": {"Au": {"isomer_shift_mm_per_s": null, "quadrupole_splitting_mm_per_s": -1.73, "Vzz_1e21_V_per_m2": -16.3, "asymmetry": 0.0, "Vzz_axis": "towards a neighbouring O"}}}, "structure": {"cell": {"a": 4.976, "b": 8.406, "c": 6.325, "beta": 104.47}, "sites": [["Au", "4g", 0, 0.1719, 0], ["As", "4h", 0, 0.3397, 0.5], ["O", "4i", 0.4386, 0, 0.6721], ["O", "8j", 0.1333, 0.1871, 0.3377]], "relaxed_in": "r²SCAN", "starting_structure": "a calculated one from the Open Quantum Materials Database"}, "ground_state": {"method": "r²SCAN", "program": "dft", "energy_above_hull_meV_per_atom": 57, "magnetic_order": "none"}, "notes_on_the_results": {"notes": ["The parameters are for atoms at rest. Velocities are for the γ ray of 77.3 keV. The splitting has the sign of eQVzz, for the ground level's tabulated quadrupole moment Q of +547 mb (Stone, IAEA, INDC(NDS)-0833, 2021).", "At Au the isomer shift comes out as −1.38 mm/s.", "By Löwdin's projections in the DFT code, Au's d orbitals hold 9.61 electrons, and dxy + dx²−y² − (dxz + dyz)/2 − dz² is +0.31, with z along the axis of Vzz. These counts move charge from anions to cations, so they compare only between sites with like neighbours, and to about 0.03 electron. A positive imbalance makes Vzz more positive, but uneven p orbitals, which aren't counted, often outweigh it.", "The isomer shift is against a source in Pt, from the density at the nucleus by a straight line that is fitted to the measured shifts of 12 sites. It misses those by nearly a fifth of their range, so the shift isn't given as a value.", "The remaining notes are on the crystal's structure and ground state.", "The ground state's bands, in r²SCAN, touch or overlap only slightly, and that functional can close a real gap."]}, "run_times": {"this_property": ["r²SCAN single point with electric field gradients (10 atoms, 3,468 k-points): 88 s on 16 vCPUs (Intel Xeon).", "r²SCAN single point with electric field gradients on a coarser k-mesh as a check (10 atoms, 1,521 k-points): 96 s on 4 vCPUs (Intel Xeon).", "r²SCAN single point (10 atoms, 700 k-points): 13 s on 16 vCPUs (AMD EPYC).", "Together these used 33 vCPU-minutes."]}}